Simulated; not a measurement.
{"formula": "PdAg4Au7", "space_group": "P-1", "property": "relaxed structure and formation energy", "method": {"name": "r²SCAN", "program": "dft", "known_error": "On alloys and other crystals with few anions or none in our tests, it missed measured formation enthalpies by 0.05 eV per atom and volumes by 1.5% on average. Its competing phases and elements may have used any of our builds. Put on one zero, their energies agreed within 0.13 meV per atom in nine of ten, but about one magnetic run in fifty ended in another state."}, "notes": ["A learned potential took the relaxation's first steps, and DFT finished it. No distortion of lower symmetry was looked for, except any that an order of spins or orbitals brings, so the crystal may be unstable against one.", "The values with spin–orbit coupling rest on a further run, with no atom moved. All the others leave it out.", "The hull is built from a list of measured and predicted phases of these elements, in the same method. Most of those were relaxed by a learned potential and then loosely by DFT, which in a few left the potential's cell as it was.", "In our tests the cohesive energies of 22 transition metals missed by 0.4 eV per atom on average, and a compound carries its elements' errors in proportion.", "The states at the Fermi level are averaged over about 0.1 eV.", "A label such as Ag1 counts that element's sites, in the structure's order.", "The formation energy is relative to fcc Pd (ferromagnetic in r²SCAN, unlike the real metal; the moments lower that metal by about 10 meV per Pd atom), fcc Ag and fcc Au.", "Our list of phases has no other structure of this formula, so none was compared."], "structure": {"cell": {"a": 5.003, "b": 5.818, "c": 7.645, "alpha": 79.05, "beta": 70.93, "gamma": 89.91}, "sites": [["Pd", "1a", 0, 0, 0], ["Ag", "2i", 0.0001, 0.1661, 0.3328], ["Ag", "2i", 0.4988, 0.4166, 0.3339], ["Au", "1c", 0, 0.5, 0], ["Au", "2i", 0.0006, 0.6677, 0.3333], ["Au", "2i", 0.4949, 0.0821, 0.6671], ["Au", "2i", 0.4997, 0.2477, 1]], "relaxed_in": "r²SCAN", "before_relaxation": {"source": "a calculated one from the Alexandria database", "space_group": "P-1", "cell": {"a": 5.067, "b": 5.89, "c": 7.692, "alpha": 78.75, "beta": 70.98, "gamma": 89.87}, "sites": [["Pd", "1a", 0, 0, 0], ["Ag", "2i", 0.0002, 0.1665, 0.333], ["Ag", "2i", 0.4985, 0.4169, 0.3338], ["Au", "1c", 0, 0.5, 0], ["Au", "2i", 0.0007, 0.6687, 0.3326], ["Au", "2i", 0.4942, 0.0818, 0.6674], ["Au", "2i", 0.4995, 0.248, 0.9996]]}}, "values": {"formation_energy_eV_per_atom": -0.088, "energy_above_hull_meV_per_atom": 0, "cohesive_energy_eV_per_atom": 3.38, "band_gap_eV": 0.0, "states_at_fermi_level_per_eV_per_atom": 0.25, "unenhanced_sommerfeld_coefficient_mJ_per_K2_per_mol_of_atoms": 0.6, "density_g_per_cm3": 15.45, "volume_Å3_per_atom": 17.17, "magnetic_order": "none", "formation_energy_with_spin_orbit_eV_per_atom": -0.087, "band_gap_with_spin_orbit_eV": 0.0, "states_at_fermi_level_with_spin_orbit_per_eV_per_atom": 0.26, "dimensions_of_bonding": 3, "is_polar": false, "nearest_neighbours_Å": {"Ag–Au": 2.87, "Au–Au": 2.87, "Pd–Au": 2.87}, "neighbours": {"Pd": "10 Au (2 at 2.87, 6 at 2.89 and 2 at 2.91 Å) and 2 Ag at 2.89 Å [cuboctahedron]", "Ag1": "8 Au at 2.87 to 2.92 Å, 1 Pd at 2.89 Å and 3 Ag (1 at 2.89 and 2 at 2.90 Å) [cuboctahedron]", "Ag2": "9 Au (3 at 2.89, 5 at 2.90 and 1 at 2.91 Å) and 3 Ag (2 at 2.89 and 1 at 2.90 Å) [cuboctahedron]", "Au1": "4 Ag (2 at 2.89 and 2 at 2.90 Å), 6 Au at 2.90 Å and 2 Pd at 2.91 Å [cuboctahedron]", "Au2 and Au3": "5 Au at 2.87 to 2.91 Å, 6 Ag at 2.87 to 2.92 Å and 1 Pd at 2.87 to 2.89 Å [cuboctahedron]", "Au4": "7 Au at 2.88 to 2.94 Å, 2 Pd at 2.89 Å and 3 Ag (1 at 2.89 and 2 at 2.90 Å) [cuboctahedron]"}, "lowest_mixture_of_other_formulas": [{"formula": "Ag2Au3", "space_group": "P4/m", "share_of_atoms": 0.556, "formation_energy_eV_per_atom": -0.071, "structure_is_from": "OQMD"}, {"formula": "PdAgAu2", "space_group": "P4/mmm", "share_of_atoms": 0.333, "formation_energy_eV_per_atom": -0.122, "structure_is_from": "Alexandria"}, {"formula": "AgAu3", "space_group": "Pm-3m", "share_of_atoms": 0.111, "formation_energy_eV_per_atom": -0.06, "structure_is_from": "the Materials Project"}], "energy_above_that_mixture_meV_per_atom": -1}, "notes_on_the_results": {"notes": ["The relaxed crystal is itself among the listed phases, one from Alexandria.", "No lower state came from starting with parallel spins."]}, "run_times": {"relaxation_and_ground_state": ["The learned potential PET-MAD, first guess at the structure, which DFT may not use (12 atoms): 12 s on 4 vCPUs (Intel Xeon).", "r²SCAN single point, 5 runs (12 atoms): from 16 s (48 k-points, spin-polarised) to 80 s (480 k-points) on 4 vCPUs (Intel Xeon), summing to 3.7 min.", "r²SCAN relaxation (12 atoms, 216 k-points, 6 steps): 66 s on 4 vCPUs (AMD EPYC 9R45).", "r²SCAN relaxation (12 atoms, 480 k-points, 5 steps): 5 s on one H100 GPU.", "r²SCAN single point with band energies (12 atoms, 240 k-points, bands at 562 k-points): 1.8 min on 4 vCPUs (Intel Xeon 6975P-C).", "r²SCAN single point with density of states (12 atoms, 96 k-points, 768-point k-mesh for the density of states): 32 s on 4 vCPUs (AMD EPYC 9R45).", "r²SCAN+SOC single point with density of states (12 atoms, 96 k-points, 768-point k-mesh for the density of states): 6 s on one H100 GPU.", "Together these used 29 vCPU-minutes and 11 s of an H100."]}}